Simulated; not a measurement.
{"formula": "Y2AuIn", "space_group": "Amm2", "property": "Mössbauer parameters", "of": {"nucleus": "197Au"}, "method": {"name": "r²SCAN", "program": "dft", "known_error": "Those of linear gold(I) were 11 to 38% too small, and those of square-planar gold(III) up to 1.9 mm/s off, most of all where the measured one is near zero."}, "notes": ["Spin–orbit coupling is left out, which can move the gradients at and beside Au and In. In our tests it moved some heavy elements' by next to nothing, and Bi's in Bi₂Se₃ by over half.", "The line was fitted to shifts from −1.47 to +2.45 mm/s, so one outside that range may be further off."], "caution": "The crystal's structure or ground state is in some doubt; see the notes after the results.", "structure": {"cell": {"a": 4.616, "b": 3.901, "c": 11.44}, "sites": [["Y", "2a", 0, 0, 0], ["Y", "2b", 0.5, 0, 0.2897], ["Au", "2a", 0, 0, 0.7325], ["In", "2b", 0.5, 0, 0.568]], "relaxed_in": "r²SCAN", "starting_structure": "a calculated one from the Alexandria database"}, "values": {"sites": {"Au": {"isomer_shift_mm_per_s": null, "quadrupole_splitting_mm_per_s": 2.62, "Vzz_1e21_V_per_m2": 24.6, "asymmetry": 0.2, "Vzz_axis": "along b"}}}, "ground_state": {"method": "r²SCAN", "program": "dft", "energy_above_hull_meV_per_atom": 45, "magnetic_order": "none"}, "notes_on_the_results": {"notes": ["The parameters are for atoms at rest. Velocities are for the γ ray of 77.3 keV. The splitting has the sign of eQVzz, for the ground level's tabulated quadrupole moment Q of +547 mb (Stone, IAEA, INDC(NDS)-0833, 2021).", "At Au the isomer shift comes out as +5.75 mm/s.", "By Löwdin's projections in the DFT code, Au's d orbitals hold 9.56 electrons, and dxy + dx²−y² − (dxz + dyz)/2 − dz² is −0.04, with z along the axis of Vzz. These counts move charge from anions to cations, so they compare only between sites with like neighbours, and to about 0.03 electron. A positive imbalance makes Vzz more positive, but uneven p orbitals, which aren't counted, often outweigh it.", "The isomer shift is against a source in Pt, from the density at the nucleus by a straight line that is fitted to the measured shifts of 12 sites. It misses those by nearly a fifth of their range, so the shift isn't given as a value.", "The remaining notes are on the crystal's structure and ground state.", "Another structure of this formula, one from Alexandria in space group P4/mmm, lies 17 meV per atom below the crystal."]}, "run_times": {"this_property": ["r²SCAN single point with electric field gradients (4 atoms, 9,600 k-points): 3.0 min on 4 vCPUs (Intel Xeon).", "r²SCAN single point with electric field gradients on a coarser k-mesh as a check (4 atoms, 3,900 k-points): 43 s on 4 vCPUs (Intel Xeon).", "r²SCAN single point (4 atoms, 1,920 k-points): 48 s on 4 vCPUs (AMD EPYC).", "Together these used 18 vCPU-minutes."]}}